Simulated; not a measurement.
{"formula": "BaFe2Se3", "space_group": "Pmc2_1", "property": "magnetic ordering temperature, exchange couplings and magnons", "method": {"name": "r²SCAN linear response, with a classical Monte Carlo", "program": "The DFT code and UppASD 6.0.2", "known_error": "On insulators it came within a fifth of the measured ordering temperature for 10 of 16 in our first test, but within a quarter for only 3 of 11 in a second, where it gave 0.5 to 5 times the measured one."}, "notes": ["The spins are turned slightly, with all the electrons free to relax, and the energy is mapped on E = −Σ J e·e over pairs of unit vectors, so a positive J favours parallel spins.", "The magnons are from linear spin-wave theory without anisotropy.", "In our runs on cells with fewer spins, where it is known, the moment that turns with each is usually 4 to 30% larger than a spin's size as it's given here, and more for the heavier d metals. So the magnons' bandwidth, and any speed, are probably too high by as much.", "The response is on a k-mesh of 27 points, with 492 empty bands and a smearing of 0.05 eV.", "The Curie–Weiss temperature is much rougher than an ordering temperature, and can have the wrong sign where couplings compete.", "The spins' sizes are as the DFT code shares out the whole cell's spin among its atoms, which gives them much of what they induce around them.", "A coupling's neighbours are the number of such pairs that an atom of its first site has, on average.", "With the same couplings, quantum spins S would have mean-field and Curie–Weiss temperatures (S + 1)/S times as large as these classical ones.", "For Cr, Mn, Fe and Ni, r²SCAN's couplings are about 1.1 to 1.7 times too strong (judging by Alaei et al., arXiv:2504.15764). Classical spins order too low, which partly hides that in the temperature.", "An element's sites are numbered as they come in the structure.", "The remaining notes are on the crystal's structure and ground state.", "Without a U, the gap in r²SCAN+rVV10 of a compound with moments on an open d shell can be several times too narrow.", "r²SCAN+rVV10 can choose the wrong magnetic order, or give one to a crystal that really has none."], "caution": "Some of these results are doubtful; see the notes after them.", "values": {"mean_field_temperature_K": 1360, "curie_weiss_temperature_K": 172, "model_keeps_the_order": true, "magnon_bandwidth_meV": 334, "fastest_magnon_speed_km_per_s": 46, "mean_spins_as_shares_of_the_whole_spin_μB": {"Fe2": 3.44, "Fe1": 3.47}, "chief_couplings": [{"pair": "Fe2–Fe2", "distance_Å": 2.53, "neighbours": 1, "spins": "parallel", "J_meV": 123.0}, {"pair": "Fe2–Fe2", "distance_Å": 2.84, "neighbours": 1, "spins": "opposed", "J_meV": -93.8}, {"pair": "Fe1–Fe1", "distance_Å": 2.54, "neighbours": 1, "spins": "parallel", "J_meV": 116.7}, {"pair": "Fe1–Fe1", "distance_Å": 2.83, "neighbours": 1, "spins": "opposed", "J_meV": -91.6}, {"pair": "Fe2–Fe1", "distance_Å": 2.62, "neighbours": 1, "spins": "parallel", "J_meV": 96.1}, {"pair": "Fe2–Fe1", "distance_Å": 3.64, "neighbours": 1, "spins": "parallel", "J_meV": -10.7}, {"pair": "Fe2–Fe1", "distance_Å": 3.86, "neighbours": 1, "spins": "opposed", "J_meV": -46.4}, {"pair": "Fe2–Fe1", "distance_Å": 6.54, "neighbours": 1, "spins": "opposed", "J_meV": -3.9}, {"pair": "Fe2–Fe1", "distance_Å": 7.9, "neighbours": 1, "spins": "opposed", "J_meV": -1.9}, {"pair": "Fe2–Fe1", "distance_Å": 7.9, "neighbours": 1, "spins": "opposed", "J_meV": -1.2}]}, "structure": {"cell": {"a": 5.374, "b": 9.146, "c": 12.08}, "sites": [["Ba", "2a", 0, 0.2239, 0], ["Ba", "2b", 0.5, 0.2711, 0.3681], ["Fe", "4c", 0.2638, 0.1114, 0.6797], ["Fe", "4c", 0.2647, 0.3971, 0.6956], ["Se", "2a", 0, 0.0608, 0.2775], ["Se", "2a", 0, 0.2676, 0.5656], ["Se", "2a", 0, 0.4838, 0.3292], ["Se", "2b", 0.5, 0.0115, 0.0403], ["Se", "2b", 0.5, 0.2396, 0.8267], ["Se", "2b", 0.5, 0.4248, 0.093]], "relaxed_in": "r²SCAN+rVV10", "starting_structure": "a measured one from the Crystallography Open Database"}, "measured": ["The measured magnetic order is antiferromagnetic, with ferromagnetic blocks of four Fe atoms, at 5 K, by neutron diffraction, on a powder (Nambu et al., arXiv:1202.5371, 2012).", "The measured Néel temperature is about 254.6 K, by neutron diffraction, on a powder (Nambu et al., arXiv:1202.5371, 2012).", "The measured top of the magnon band is 198 meV, the centre of the highest band, at 5 K, by inelastic neutron scattering, on a powder (Mourigal et al., arXiv:1411.3337, 2014).", "A real order can be non-collinear, or repeat over a longer distance than any of the few arrangements that are calculated.", "A measured magnon band includes the anisotropy, and may be that of a non-collinear order."], "ground_state": {"method": "r²SCAN+rVV10", "program": "dft", "energy_above_hull_meV_per_atom": 0, "magnetic_order": "antiferromagnetic"}, "notes_on_the_results": {"notes": ["In this calculation it is an insulator. The moments on Se5 (0.16 μB), Se4 (0.13 μB) and Se6 (0.13 μB) count as induced, and not as spins.", "All of one atom's couplings add up to: Fe2 +358, Fe1 +343 meV. In such a sum each counts as positive where it favours this order. The model fades them out between 7 and 14 Å, and each sum is of the faded ones, though the chief couplings are given whole. In the model, parallel spins lie 153 meV per spin above this order, with the structure held.", "In the model this order is stable against every small turn, so no spiral, canting or other order lies lower.", "In one direction its order has next to no stiffness, since its layers or chains are hardly coupled or since couplings cancel, and a lone layer or chain of such spins never quite orders. So the Monte Carlo's figure is only an estimate: the temperature at which the order spreads across the finite sample that was simulated, or across one of its layers. Whether and where the real crystal orders would depend on its anisotropy and on quantum fluctuations, which are left out.", "The remaining notes are on the crystal's structure and ground state.", "The crystal's relaxation began in space group Pnma with 24 atoms in the primitive cell, and didn't keep that symmetry."]}, "run_times": {"this_property": ["r²SCAN single point (48 atoms, 16 k-points, spin-polarised, light settings): 27 s on 16 vCPUs (AMD EPYC).", "r²SCAN single point with exchange couplings (48 atoms, 3×3×3 k-mesh, spin-polarised): 58 min on 32 vCPUs (Intel Xeon).", "UppASD, classical Heisenberg Monte Carlo temperature scan with the model's ground state and spin waves (16 spins and 1,208 couplings per cell, supercells of some thousands of spins): 30 s on 16 vCPUs (Intel Xeon).", "Together these used 31 vCPU-hours."]}}